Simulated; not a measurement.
{"formula": "Pb5Bi2Po2S6", "space_group": "P-3m1", "property": "electric field gradients and quadrupole couplings", "method": {"name": "r²SCAN+rVV10", "program": "dft", "known_error": "In our tests on 74 crystals, 83 quadrupole couplings of various elements lay typically 10% from the measured ones, and within 25% four times in five, though small ones can be far off."}, "notes": ["The gradients are for atoms at rest. Vzz is the tensor's principal value of largest size. A coupling is the size of eQVzz/h, for the isotope's tabulated quadrupole moment Q (Stone, IAEA, INDC(NDS)-0833, 2021, and for Bi arXiv:2503.19488). A site's number counts its element's sites in the structure's order. The gradients are calculated with harder PAW data than usual, which can change the gradients at elements other than Bi by about a tenth.", "Spin–orbit coupling is left out, which can move the gradients at and beside Pb, Bi and Po. In our tests it moved some heavy elements' by next to nothing, and Bi's in Bi₂Se₃ by over half.", "The remaining notes are on the crystal's structure and ground state.", "Nearly all the compounds of Po from which the hull is built are copies of like elements' compounds, so a missing competing phase is likelier than usual.", "Without spin–orbit coupling, the gap in r²SCAN+rVV10 of a compound of Pb, Bi or Po can be far wider than the real one, as it is in PbTe and Bi₂Te₃.", "With spin–orbit coupling a gap in r²SCAN+rVV10 is usually too narrow, so it needn't be nearer the real one than the gap without."], "structure": {"cell": {"a": 4.246, "c": 27.324}, "sites": [["Pb", "1a", 0, 0, 0], ["Pb", "2d", "1/3", "2/3", 0.1241], ["Pb", "2d", "1/3", "2/3", 0.7518], ["Bi", "2c", 0, 0, 0.3734], ["Po", "2d", "1/3", "2/3", 0.5575], ["S", "2c", 0, 0, 0.1861], ["S", "2d", "1/3", "2/3", 0.3097], ["S", "2d", "1/3", "2/3", 0.938]], "relaxed_in": "r²SCAN+rVV10", "starting_structure": "a guess, made by putting other elements into another crystal's structure, with its cell estimated from like compounds, by learned potentials and a fit to DFT's volumes"}, "values": {"sites": {"Pb1": {"Vzz_1e21_V_per_m2": 0.53, "asymmetry": 0.0}, "Pb2": {"Vzz_1e21_V_per_m2": 0.52, "asymmetry": 0.0}, "Pb3": {"Vzz_1e21_V_per_m2": 0.73, "asymmetry": 0.0}, "Bi": {"Vzz_1e21_V_per_m2": 0.86, "asymmetry": 0.0, "Vzz_axis": "along c", "isotope": "209Bi", "quadrupole_coupling_size_MHz": 8.8, "highest_NQR_line_MHz": 1.47}, "Po": {"Vzz_1e21_V_per_m2": 15.4, "asymmetry": 0.0}, "S1": {"Vzz_1e21_V_per_m2": -0.46, "asymmetry": 0.0, "isotope": "33S", "quadrupole_coupling_size_MHz": 0.774, "highest_NQR_line_MHz": 0.387}, "S2": {"Vzz_1e21_V_per_m2": -0.096, "asymmetry": 0.0, "isotope": "33S", "quadrupole_coupling_size_MHz": 0.161, "highest_NQR_line_MHz": 0.081}, "S3": {"Vzz_1e21_V_per_m2": -0.43, "asymmetry": 0.0, "isotope": "33S", "quadrupole_coupling_size_MHz": 0.716, "highest_NQR_line_MHz": 0.358}}}, "ground_state": {"method": "r²SCAN+rVV10", "program": "dft", "energy_above_hull_meV_per_atom": 2, "magnetic_order": "none"}, "notes_on_the_results": {"notes": ["By Löwdin's projections, Bi's p orbital along the axis of Vzz holds 0.84 electrons, and the two across it 0.85 each on average. These counts move charge from anions to cations, so they compare only between sites with like neighbours, and to about 0.03 electron. In our tests an imbalance of under 0.2 electron followed the gradient poorly.", "The remaining notes are on the crystal's structure and ground state.", "Spin–orbit coupling takes the ground state's density of states at the Fermi level from 0.00 to 0.02 per eV per atom."]}, "run_times": {"this_property": ["r²SCAN+rVV10 single point with electric field gradients (15 atoms, 144 k-points, 800 eV cutoff): 21 s on 16 vCPUs (Intel Xeon).", "r²SCAN+rVV10 single point (15 atoms, 144 k-points): 13 s on 16 vCPUs (Intel Xeon).", "Together these used 9.1 vCPU-minutes."]}}